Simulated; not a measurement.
{"property": "adsorption energy", "adsorbate": "C2H4", "adsorbate_name": "ethylene", "adsorbate_formula": "C2H4", "surface": "bare cubic TaN(100), distorted", "series": ["Adsorption of the C2 hydrocarbons on bare cubic TaN(100), distorted, changing the order of the C–C bond"], "definition": "The energy of the slab with one adsorbate, less those of the relaxed clean slab and the free adsorbate, so that a negative one means binding. It has no zero-point, thermal or spin–orbit term.", "method": "Plane-wave PAW DFT, with a dipole correction and Gaussian smearing of 0.2 eV, extrapolated to none. r²SCAN+rVV10 relaxed the slabs at a cutoff of 570 eV with a Γ-centred 3×3 mesh. rev-vdW-DF2, vdW-DF2 and RPBE each relaxed the lowest structure and its references again, with no search of its own (so a looser form may be lower in it) and with the slab scaled to its own lattice, at 510 eV (570 for vdW-DF2). The free adsorbate is in a box, at Γ with 0.01 eV of smearing. The DFT code's cutoffs are the middle of a smooth edge, and its single points have its search for lower electronic states. The slab's runs have no spin.", "slab": "The slab was cut from the bulk crystal, with 3 atomic layers. The lowest is held at the bulk's places. The best arrangements from annealing with the learned potential PET-MAD-S were at most 0.01 eV lower in DFT. Its cell has 48 Ta and 48 N, and one adsorbate on one side, which is 0.65 per nm².", "search": "The learned potential PET-MAD with D3 and another learned potential proposed poses from 208 starts and 48 further moves. DFT took a few steps in 7 trials, and went on to relax 3. The search was for the whole molecule, and didn't look for its reactions, whose products may lie much lower. Starts were put in contact, so a barrier may lie between the gas and a structure here.", "known_errors": "Against 5 measured energies of small molecules on RuO₂, IrO₂ and TiN, r²SCAN+rVV10 failed our check. It missed them by 0.47 eV on average (41% of their mean), mostly binding too strongly. The other methods' errors in the energies were 31% in rev-vdW-DF2, 17% in vdW-DF2 and 36% in RPBE. Against the RPA on its own structures, on Cu, Ru, Mo and TiN, r²SCAN+rVV10 bound molecules more strongly by 0.42 eV on average (44%, in 38 cases), and atoms and radicals by 0.45 eV (12%, in 17). rev-vdW-DF2 did so by 21% and 13%. In 70 random cases, two searches that were at least as thorough as this one differed by over 0.05 eV in five (by up to 1.2 eV, or about 50%), and in a sixth only one of them found a minimum with the molecule whole. So a lower structure is missed in a few per cent or more. In 25 cases, 1.3 to 2 times the area moved the energy by 0.02 eV on average (1%), and 0.19 at most. On ten metallic faces two more held layers moved CO's and O's energies by 0.06 eV on average (2%), and by 0.13 at most. ", "notes": ["Real cubic TaN has vacancies. This perfect, thin slab distorts, which lifts one top N in four and lowers the energy by about 0.17 eV for each top Ta. That pattern is this cell's, not a measured one, and an adsorbate can change it.", "The energies here count from a higher, metastable form."], "adsorption_energy_eV": {"r²SCAN+rVV10": -1.7, "rev-vdW-DF2": -1.42, "vdW-DF2": -1.08, "RPBE": -0.8}, "agreement": "The 4 functionals agree on the sign. They span 0.90 eV, or 53% of r²SCAN+rVV10's value.", "log10_of_the_desorption_rate_per_s": {"about": "Only an estimate, which takes the binding energy for the barrier. Its prefactor of 1e15 per second is assumed, and could be off by two or three powers of ten. Each 0.1 eV of error in the energy is about another, and r²SCAN+rVV10 mostly binds too strongly, so the true rate is probably higher, and may lie outside the range. A reaction may come first.", "150 °C": {"r²SCAN+rVV10": -5, "range_over_the_functionals": [-5, 5]}, "300 °C": {"r²SCAN+rVV10": 0, "range_over_the_functionals": [0, 8]}}, "in_r²SCAN+rVV10": {"geometry": {"about": "A bond here is a distance within 0.4 Å of the sum of two covalent radii, or 0.3 Å with H.", "binding": "2 of its C are each bonded to 1 Ta of the surface.", "bonds_to_the_surface": {"adsorbate C (which had bonds to 1 C and 2 H) to surface Ta (which had 5 N among its neighbours)": {"ang": [2.21, 2.21], "bond_index_ICOBI": [0.79, 0.79]}}, "height_of_its_lowest_C_over_the_outermost_N_ang": 1.73, "its_most_changed_bonds_free_and_adsorbed_ang": {"C–C": [[1.325, 1.555]], "C–H": [[1.084, 1.099], [1.084, 1.099], [1.083, 1.097], [1.083, 1.097]]}, "largest_move_in_the_slab_but_for_H_ang": {"N": 0.33}, "shortest_distance_to_its_periodic_images_ang": 10.05}, "parts_of_the_energy_eV": {"straining_the_slab": 0.8, "straining_the_adsorbate": 2.62, "joining_the_two_in_those_shapes": -5.12}, "rVV10's_term_within_the_whole_eV": -0.24, "bader_charges_e": {"net_on_the_adsorbate's_atoms": -0.89, "at_its_closest_bonds_before_and_after": {"adsorbate C (which had bonds to 1 C and 2 H)": [-0.03, -0.37], "surface Ta (which had 5 N among its neighbours)": [1.82, 2.0]}}, "dipole_of_the_free_adsorbate_debye": 0.0, "work_function_clean_and_covered_eV": [3.35, 3.59], "d_band_centre_of_the_clean_site_from_the_fermi_level_eV": {"Ta": 0.56}, "vibrations": {"about": "Harmonic and unscaled. The slab is fixed. Modes against the surface are rough, and those under 100 cm⁻¹ aren't listed.", "free_per_cm": [3224, 3194, 3133, 3119, 1683, 1470, 1380, 1245, 1078, 973, 967, 831], "adsorbed_per_cm": [3022, 2996, 2966, 2948, 1407, 1394, 1185, 1105, 1021, 961, 921, 585, 535, 494, 458, 212, 164, 132], "change_of_zero_point_energy_on_adsorption_eV": 0.01}, "other_relaxed_structures": [{"binding": "2 of its C are each bonded to 1 Ta of the surface.", "closest_bonds": ["adsorbate C (which had bonds to 1 C and 2 H) to surface Ta (which had 5 N among its neighbours), 2.22 Å", "adsorbate C (which had bonds to 1 C and 2 H) to surface Ta (which had 5 N among its neighbours), 2.22 Å"], "energy_from_the_same_zero_eV": -1.66}], "structure": {"about": "In Å, from the slab's nearest atom, with z along the outward normal.", "cell_ang": [[12.409, 0.0, 0.0], [0.0, 12.409, 0.0], [0.0, 0.0, 26.0]], "adsorbate": ["C -0.19 -2.21 2.10", "C -0.18 -0.66 2.10", "H -1.11 -2.61 2.54", "H 0.63 -2.61 2.71", "H 0.64 -0.26 2.71", "H -1.10 -0.25 2.54"], "nearest_atoms_of_the_slab": ["Ta 0.00 0.00 0.00", "Ta 0.00 -2.87 0.00", "N 1.65 -1.43 0.15", "N -1.70 -1.43 -0.18", "N -1.62 -4.53 -0.09", "N -1.62 1.67 -0.09", "N 1.44 1.67 0.11", "N 1.44 -4.54 0.11", "Ta -3.29 -3.09 -0.24", "Ta -3.29 0.22 -0.24", "Ta 2.98 0.16 -0.26", "Ta 2.97 -3.02 -0.26"]}}, "as_the_other_functionals_relaxed_it": {"rev-vdW-DF2": {"lattice_longer_by_percent": 0.4, "bond_from_its_C_to_Ta_ang": 2.22}, "vdW-DF2": {"lattice_longer_by_percent": 2.9, "bond_from_its_C_to_Ta_ang": 2.25, "note": "Relaxed again without the adsorbate, its slab ended 0.04 eV below its first form in this functional, and its energies count from that lower one."}, "RPBE": {"lattice_longer_by_percent": 1.2, "bond_from_its_C_to_Ta_ang": 2.24}}, "orbital_levels_from_the_vacuum_eV": {"about": "An empty level within 1.2 eV of the vacuum is left out.", "r²SCAN+rVV10": {"free_adsorbate": {"highest_filled": -6.95}}}, "runs_below": "They are those on the slab with its adsorbate, and any that ran out of memory. The references' had like inputs, and are left out with their warnings. The first steps were stopped after six on purpose, which the DFT code can call a failure.", "run_times": ["run in the DFT code that needed more memory, 16 runs: 126 to 700 s each on 8 vCPUs (AMD EPYC).", "relaxations with a learned potential, and not DFT (102 atoms): 26 s on one shared H100.", "search for poses with the learned potential PET-MAD-S 1.6.0 and D3 (102 atoms): 805 s on 16 vCPUs (AMD EPYC).", "r²SCAN+rVV10 first steps from several poses in the DFT code, 2 runs (102 atoms): 2,514 to 2,542 s each on 16 vCPUs (AMD EPYC, Intel Xeon).", "r²SCAN+rVV10 relaxation, 3 runs (102 atoms): 561 to 1,031 s each on 16 vCPUs (AMD EPYC).", "r²SCAN+rVV10 forces at displaced structures, for vibrations, in the DFT code (102 atoms): 5,952 s on 16 vCPUs (AMD EPYC).", "r²SCAN+rVV10 single point, 2 runs (102 atoms): 501 to 859 s each on 16 vCPUs (AMD EPYC).", "rev-vdW-DF2 relaxation (102 atoms): 586 s on 16 vCPUs (AMD EPYC).", "rev-vdW-DF2 single point (102 atoms): 213 s on 16 vCPUs (AMD EPYC).", "vdW-DF2 relaxation (102 atoms): 929 s on 16 vCPUs (AMD EPYC).", "vdW-DF2 single point (102 atoms): 232 s on 16 vCPUs (AMD EPYC).", "RPBE relaxation (102 atoms): 493 s on 16 vCPUs (AMD EPYC).", "RPBE single point (102 atoms): 174 s on 16 vCPUs (AMD EPYC)."]}